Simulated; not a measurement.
{"formula": "CuInGeSe4", "space_group": "I-4", "property": "point defect", "of": {"defect": "Nd on In's site"}, "method": {"name": "HSE06 supercell at one k-point, with the atoms held where r²SCAN+rVV10 left them after a search in PBEsol, and corrected for its size, with the 4f electrons of Nd held in the core, as many as Nd³⁺ has", "program": "VASP 6.6.1, with our DFT code for the band gap and the permittivities, and pydefect 0.10.1 for the correction", "known_error": "This sort of defect wasn't checked systematically, but donors' levels deeper than 0.1 eV were 0.3 eV from measured ones on average, and anion vacancies' 0.5 eV; any level at which the 4f shell of Nd gains or loses an electron is missing, and so is any charge that needs one."}, "notes": ["Charges from +2 to −2 were calculated, in a supercell of 56 atoms whose images lie 11.5 Å apart. There, at one mean-value k-point, away from Γ, VASP relaxed 15 defect structures with PBEsol, and then, with r²SCAN+rVV10, the best at each charge that the defect held. A relaxation stops, often at its first step in the second functional, once it is predicted to gain under 4 meV more in the first or 8 meV in the second, and that gain is counted. One that runs out of steps may have up to 50 meV left. The size correction (after Kumagai and Oba) uses a static permittivity of 10.7 to 11.8 by axis.", "An electron that might trap itself beside it wasn't sought. Only the nearest neighbours are listed, so longer bonds may be left out.", "The remaining notes are on the crystal's structure and ground state.", "r²SCAN+rVV10 puts Cu's and Ag's filled d levels too high, so such a compound's gap is typically 0.6 to 1.1 eV too narrow, and can close."], "caution": "Some of these results are doubtful; see the notes after them.", "structure": {"cell": {"a": 5.744, "c": 10.655}, "sites": [["Cu", "2a", 0, 0, 0], ["In", "2b", 0, 0, 0.5], ["Ge", "2c", 0, 0.5, 0.25], ["Se", "8g", 0.2372, 0.232, 0.137]], "relaxed_in": "r²SCAN+rVV10", "starting_structure": "a calculated one from the Materials Project"}, "values": {"host_band_gap_eV": 1.74, "stable_charges": [0, -2], "transition_levels": [{"charges": "0/-2", "above_valence_band_eV": 1.69, "below_conduction_band_eV": 0.05}]}, "ground_state": {"method": "r²SCAN+rVV10", "program": "our DFT code", "energy_above_hull_meV_per_atom": 0, "magnetic_order": "none"}, "notes_on_the_results": {"notes": ["VASP then ran HSE06 on three of the defect's structures and on the perfect cell, with the atoms held. Those are the states that were stable in r²SCAN or might become so, and the hybrid hasn't tested any other charge. The valence-band top is the perfect cell's highest level, moved by r²SCAN's step from its k-point to the true top, and the gap of 1.7 eV is HSE06's by our DFT code.", "As the Fermi level rises through the gap, the defect's charge goes from 0 to −2. (0/−2) lies 1.69 eV above the valence-band top and 0.05 eV below the conduction-band bottom. It takes more than one electron at once (negative U), and there the charge −1 lies 0.28 eV higher. No positive state was found to be stable in the gap.", "Counting from the valence-band top, the study from r²SCAN+rVV10's energies, in the same gap, has (0/−2) at 1.55 eV.", "At a charge of 0, it has 4 Se at 2.83 Å, where In had 4 Se at 2.60 Å. At a charge of −2, it has 5 Se at 2.79 to 3.14 Å, 1 Cu at 3.12 Å and 1 Ge at 3.40 Å, where In had 4 Se at 2.60 Å, and lies 1.1 Å off the site, and 2 Se atoms have moved 0.6 to 0.7 Å towards the defect's site.", "The 4f electrons of Nd are held in the core, so any band edge, level or trapping that they would bring is left out. That near the conduction-band bottom, and at so high a charge, (0/−2) may not lie in the gap at all, given the error of the correction for the cell's size.", "Another form of this crystal is 2 meV per atom lower, so this one may be unstable to a distortion that this supercell can't hold."]}, "run_times": {"this_property": ["Our DFT code, r²SCAN single point, 2 runs (7 atoms): 8 s (4×4×4 k-mesh) and 12 s (245 k-points) on 4 vCPUs (AMD EPYC).", "Our DFT code, r²SCAN single point with band energies, 3 runs (7 atoms): from 7 s (4×4×4 k-mesh, bands at 3 k-points) to 14 s (4×4×4 k-mesh, bands at 62 k-points) on 4 vCPUs (AMD EPYC), summing to 28 s.", "Our DFT code, HSE06 single point with band energies (7 atoms, 5×5×5 k-mesh, bands at 2 k-points): 84 s on 16 vCPUs (AMD EPYC).", "Our DFT code, r²SCAN DFPT Γ-point phonons, permittivity and Born charges with their ground state (7 atoms, 128 k-points, 9×9×9 k-mesh for the density and further k-points of its own for the field's response): 6.8 min on 4 vCPUs (Intel Xeon 6975P-C).", "pydefect, finite-size charge corrections, 16 runs: 2 to 3 s each on 4 vCPUs (AMD EPYC), summing to 38 s.", "Its runs, timed or not, include those on the perfect crystal, and the semilocal search for the defect's structures."]}}